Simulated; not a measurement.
{"formula": "MoMnCo2", "space_group": "P4/mmm", "property": "magnetocrystalline anisotropy and orbital moments", "method": {"name": "r²SCAN with spin–orbit coupling, in the projected form, by second variation, summed by tetrahedra, without the spins' canting", "program": "dft", "known_error": "On 20 ferromagnetic metals in our tests, given their measured structures and orders, it had the measured easy direction for 16 and the anisotropy constant within a factor of two for 10, but another order can reverse its sign. r²SCAN has no unique form for spins that can tilt. On 60 random magnets with small cells, in the DFT code but with smearing, older PAW data and coarser k-meshes, the spin–orbit part in its multicollinear form, which we trust less, differed from the projected form's by a median of 21%, and had the other sign for 6."}, "notes": ["The anisotropy is for 0 K, and includes the dipolar energy. We haven't tested the orbital moments against measurements.", "The remaining notes are on the crystal's structure and ground state.", "r²SCAN puts the magnetic metals Cr, Fe and Co too low in energy beside many of their compounds, so one that has been made can seem unstable, most of all where that element is among its competing phases.", "r²SCAN can give a metal moments that are too large, or that the real one lacks, and can choose the wrong order."], "caution": "The crystal's structure or ground state is in some doubt; see the notes after the results.", "structure": {"cell": {"a": 4.21, "c": 2.881}, "sites": [["Mo", "1a", 0, 0, 0], ["Mn", "1c", 0.5, 0.5, 0], ["Co", "2e", 0, 0.5, 0.5]], "relaxed_in": "r²SCAN", "starting_structure": "a calculated one from the Alexandria database"}, "values": {"anisotropy_constant_MJ_per_m3": -0.23, "anisotropy_energy_meV_per_magnetic_atom": -0.025, "easy_plane_at_right_angles_to": "c", "direction_is_clear_of_the_k_point_error": true, "field_that_turns_it_out_of_the_plane_T": 0.37, "spin_magnetisation_T": 1.56, "orbital_moments_μB": {"spins along c": {"Mo": -0.025, "Mn": 0.013, "Co": 0.054}, "spins along a": {"Mo": -0.021, "Mn": 0.013, "Co": 0.053}}}, "ground_state": {"method": "r²SCAN", "program": "dft", "energy_above_hull_meV_per_atom": 116, "magnetic_order": "ferromagnetic"}, "notes_on_the_results": {"notes": ["Spin–orbit coupling is added to the collinear state by second variation. In r²SCAN the spin moments within atomic spheres are Mo 0.26, Mn 3.53, Co 1.60 μB. The magnetic atoms are taken to be those of Mn and Co.", "The spins lie in the plane at right angles to c. Along c they cost 0.0247 meV per magnetic atom more, so K = −0.232 MJ/m³, to within about 0.048 from the k-points and how they are summed.", "In meV per magnetic atom, the energy along a less that along c is made of −0.045 from spin–orbit coupling in second variation with smearing, +0.002 from removing the smearing and +0.018 from the dipolar fields between the atoms (without a sample's shape). Half the change in each element's spin–orbit energy is Mo −0.001, Mn −0.016, Co −0.025. That splits what two elements cause together equally between them, and would add up to the first part if second order were exact.", "Orbital moments are means over a site's atoms, projected on orthogonalised (Löwdin) atomic orbitals, in second variation, and positive where parallel to the atom's spin.", "As a magnet it has no easy axis, and so no magnetic hardness.", "The dipolar part is summed over the spin density of the run without spin–orbit coupling. It leaves out each atom's field on itself, taking an atom to be all the points that lie nearest to it.", "In its projected form, r²SCAN sees the spin density only along the direction that is being tested, so a tilt of the spins away from that direction has no exchange field. Symmetry lets the spins cant when they lie along some of these directions. The projected form leaves out the energy of that canting, which can exceed the whole anisotropy, and reverse its sign.", "The finest k-mesh has 28,431 points. The directions' energies are summed on it by tetrahedra, which have no smearing but converge more slowly with the k-mesh. The density, the spin and orbital moments and the elements' shares have a Gaussian smearing of 0.1 eV. The PAW data and the cutoff, of 561 eV, are the defaults of the DFT code.", "The remaining notes are on the crystal's structure and ground state.", "The crystal's relaxation moved far from the starting structure."]}, "run_times": {"this_property": ["r²SCAN single point (4 atoms, 1,053 k-points, spin-polarised): 20 s on 4 vCPUs (Intel Xeon).", "NumPy and SciPy, dipolar sum over the spin density: 2 s on 4 vCPUs (Intel Xeon).", "r²SCAN single point with force-theorem magnetic anisotropy, continued from the converged state, 2 runs (4 atoms, 1,053 k-points, spin-polarised): 3.2 min (8,424-point k-mesh for the non-self-consistent bands) and 6.6 min (28,431-point k-mesh for the non-self-consistent bands) on 4 vCPUs (Intel Xeon).", "Together these used 41 vCPU-minutes."]}}